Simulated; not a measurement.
{"formula": "YAlO3", "space_group": "P6_3/mmc", "property": "relaxed structure and ground state", "method": {"name": "LDA", "program": "dft", "in_general": "The crystal is relaxed with density functional theory in a plane-wave PAW code, using LDA, the local density approximation, with spin. DFT starts from a learned potential's guess (PET-MAD or PET-OMat) where that lies near the starting structure, and from the starting structure too where the guess goes far. A few collinear magnetic orders are tried wherever a moment survives, and the relaxation keeps the starting symmetry unless such an order lowers it. All this is at 0 K, for perfectly ordered crystals, without zero-point energy, spin–orbit coupling, a Hubbard U or long-range dispersion forces.", "caveats": ["Its PAW files were made for PBE, and in tests two programs' LDA formation energies typically differed by 0.01 eV per atom, and by 0.02 in oxides.", "This hexagonal YAlO₃ follows an early report. A later study finds that compound to hold carbonate."]}, "values": {"volume_Å3_per_atom": 11.37, "density_g_per_cm3": 4.79, "formation_energy_eV_per_atom": -3.614, "band_gap_eV": 3.79, "least_direct_gap_eV": 4.13, "magnetic_order": "none"}, "structure": {"cell": {"a": 3.419, "c": 11.232}, "sites": [["Y", "2a", 0, 0, 0], ["Al", "2c", "1/3", "2/3", 0.25], ["O", "2b", 0, 0, 0.25], ["O", "4f", "1/3", "2/3", 0.0908]], "relaxed_in": "LDA", "starting_structure": "a calculated one from the Materials Project", "before_relaxation": {"space_group": "P6_3/mmc", "cell": {"a": 3.489, "c": 11.484}, "sites": [["Y", "2a", 0, 0, 0], ["Al", "2c", "1/3", "2/3", 0.25], ["O", "2b", 0, 0, 0.25], ["O", "4f", "1/3", "2/3", 0.0917]]}}, "notes_on_the_results": {"notes": ["Relaxed YAlO₃: space group P6_3/mmc, 10 atoms in the primitive cell, 11.37 Å³ per atom, 4.79 g/cm³", "Neighbours: Y has 8 O (6 at 2.22 and 2 at 2.81 Å). Al has 5 O (2 at 1.79 and 3 at 1.97 Å) [AlO₅ trigonal bipyramid]. O1 has 3 Al at 1.97 Å and 2 Y at 2.81 Å. O2 has 1 Al at 1.79 Å and 3 Y at 2.22 Å. The shortest Y–Y distance is 3.42 Å, Al–Al 3.42 Å and Y–Al 3.43 Å.", "Formation energy: −3.614 eV per atom, from hcp Y (space group P6_3/mmc), fcc Al (space group Fm-3m) and O₂ molecules.", "Magnetism: no moments survive from a start with parallel spins.", "Band gap (LDA): 3.79 eV, indirect, from K to Γ. The least direct gap is 4.13 eV, at Γ."]}, "run_times": {"this_calculation": ["The learned potential PET-MAD, first guess at the structure, which DFT may not use (10 atoms): 9 s on 4 vCPUs (Intel Xeon).", "LDA single point, 2 runs (10 atoms): 5 s (98 k-points, spin-polarised) and 16 s (484 k-points) on 4 vCPUs.", "LDA relaxation (10 atoms, 98 k-points, 6 steps): 7 s on 4 vCPUs (Intel Xeon).", "LDA single point with band energies, 2 runs (10 atoms, 98 k-points): 5 s (bands at 6 k-points) and 7 s (bands at 58 k-points) on 4 vCPUs.", "Together these used 3.3 vCPU-minutes."]}}